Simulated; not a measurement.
{"step": "AlH3(N(CH3)3)* → AlH2(N(CH3)3)* + H*", "covered_by": "Al*, 19 in the cell, or 16.4 a nm²", "face": "Al₃Sc(111)", "about": "Part of a network of reactions for the thermal atomic layer deposition of Al3Sc on itself. The slab was cut from the crystal at rev-vdW-DF2's lattice (a = 4.094 Å), and is 7.3 Å thick, with its lowest 50% of atoms held and Al and Sc outermost. In rev-vdW-DF2 it had the lowest surface energy of 9 endings of 5 low-index faces that aren't polar, each in its smallest cell, at chemical potentials midway between those of the film's equilibria with its two neighbouring solids. In rev-vdW-DF2's tests of this slab with Cl, CO and an adatom, a finer k-mesh than the energies' moved an energy of adsorption by up to 0.03 eV (2.3%), a wider cell (where the site was the same) by 0.04 eV (2.8%), and more held layers by 0.11 eV (7.6%), where the percentages are of those energies' mean size.", "method": "Plane-wave PAW DFT in our DFT code. rev-vdW-DF2 made the structures and vibrations, from starts that learned potentials proposed, and r²SCAN+rVV10, optB88-vdW and RPBE are single points on those structures. optB88-vdW is close kin to rev-vdW-DF2, so their agreement shows little. RPBE has no dispersion, so it binds large fragments too weakly, to the slab and to each other. A star marks what is adsorbed. Energies are electronic, with no zero-point energy unless they say so. PET-MAD ran with D3 dispersion. The slab is Al48Sc16, with its lowest 32 atoms held, in a cell of 1.16 nm² by 30 Å, with a dipole correction. Its k-mesh is 2×2 shifted for structures and 3×3 shifted for energies, which are extrapolated from a Gaussian smearing of 0.2 eV. Each energy had a search for lower electronic states. rev-vdW-DF2's also tested for a magnet, and the other methods have spin only where it found one. In a bond or a structure the slab's atoms are marked (s) and the layer's (l), and z is from the slab's highest atom under the layer alone. Atoms count as bonded within 1.22 times the sum of their covalent radii plus 0.1 Å, and hollows of different stacking aren't told apart. Wavenumbers are with the slab held still, so by the reduced mass the stretch of a bond to one of its atoms is too low, by up to about half where that atom is much the lighter. The layer is held still too, so the stretch of a heavy atom's bond to one of its light atoms can be several times too low. The layer serves as the surface. Its atoms stay near their places in the lowest arrangement found in which all touch the slab, and none of the slab's moves by over about 1.8 Å. Each energy is taken against that layer alone. Whatever the equation names is added to the whole layer. Whether such a layer would form, or last at a process's temperature, isn't tested here. Each reactant and product is at its lowest found, in a cell of its own with the whole layer.", "the_layer_alone_in_rev-vdW-DF2": {"copies_by_their_bonds": {"Al to 2 Al and 1 Sc": 5, "Al to 1 Al": 5, "Al to 1 Al and 1 Sc": 4, "Al to 1 Sc": 2, "Al to 3 Al": 2, "Al to 2 Al": 1}, "contacts_of_bonding_length_between_copies": {"Al–Al": 57}}, "search": "The learned potential PET-MAD began 18 scans and 40 guesses with the bonds half made, and refined the lowest. DFT tried 3 of its lowest paths, and a lower one may exist. Moves between sites are taken to be faster than the step.", "known_errors": ["Against 15 barriers of small molecules on Ru, Rh, Ir and NiAl, derived from measurements (three are those of functionals that match molecular beams, one of them RPBE), the mean absolute error was 0.41 eV (46% of the mean size) in rev-vdW-DF2, 0.50 (55%) in r²SCAN+rVV10, 0.35 (39%) in optB88-vdW and 0.16 (18%) in RPBE. On average rev-vdW-DF2 put the 7 from the gas 0.56 eV (77%) too low, the 5 splittings on the surface 0.29 eV (31%) too low and the 3 recombinations 0.28 eV (22%) too high. In rev-vdW-DF2, 29 differences between them of over 0.2 eV (0.87 on average) were 58% off, and 86% had the right sign. So rev-vdW-DF2 missed our pass mark (0.2 eV and 25%, with differences under 50% off and 85% right in sign). RPBE met it. Trends between faces are barely tested. No measured case had a halogen, a precursor or a large ligand, or was on Mo or a silicide.", "In all 26 whole reactions that were checked against tabulated enthalpies (of metal halides, carbonyls and RuO₄), all four methods put the way from the gaseous precursor to the film too far uphill, by a mean 1.6 to 1.9 eV a molecule (47% to 57% of the mean size). Their spread doesn't show this error, and how it's shared among the steps is unknown.", "That check is of clean faces. Among spectators only two values were checked, water's binding among O on Ru and CO's barrier to burning among O on Rh (with 0.44 of a layer, against the measured 0.5), and the mean absolute error was 0.18 eV (20% of the mean size) in rev-vdW-DF2, 0.33 (37%) in r²SCAN+rVV10, 0.18 (21%) in optB88-vdW and 0.27 (30%) in RPBE. These are too few for a pass.", "A lower arrangement may exist. A fragment that is no step's reactant has seldom had such a start.", "Of 161 random states and tops on covered faces, a search twice as long from another seed found one lower by over 0.1 eV for 29 (18%), by 1.12 eV at most, and only a higher one for 25. It found one for 1 of the 2 that had none.", "In 14 random cases with no spin in the narrower cells, VASP's r²SCAN+rVV10 gave the saddles' heights over their two ends within 0.008 eV of this program's on average (1.0% of their mean size), and 0.04 eV at worst."], "outcome": "The top is a saddle that was converged on DFT's forces, with a negative curvature along its mode. DFT relaxations from its two sides gave the structures before and after it. Those could stop at 0.05 eV/Å, so either may be a shelf and no true minimum.", "top_above_the_reactants_eV": {"covered": {"rev-vdW-DF2": 0.51, "r²SCAN+rVV10": 0.46, "optB88-vdW": 0.55, "RPBE": 0.56, "range": "0.10 eV, 19% of their mean size (0.09 eV without RPBE)"}}, "top_above_the_free_molecule_eV": {"covered": {"rev-vdW-DF2": -0.74, "r²SCAN+rVV10": -0.81, "optB88-vdW": -0.76, "RPBE": 0.08, "range": "0.89 eV, 149% of their mean size (0.07 eV without RPBE)", "signs": "differ, but only by RPBE's"}}, "rates": {"about": "By transition-state theory, at kT/h over the highest in free energy of the top and the two sides, with no tunnelling, diffusion or count of equivalent paths. Where two fragments meet, a constant is per site, and is to be multiplied by both coverages. The adsorbate's atoms vibrate harmonically on a rigid slab, with imaginary modes and those under 50 cm⁻¹ raised to that, which understates the entropy of what is loosely bound. They leave out the layer's own vibrations and the entropy of its arrangements. The products apart have no energy here, so no rise to them is counted.", "°C": [200, 300, 400], "forward": {"rev-vdW-DF2_zero_point_change_to_the_top_eV": -0.04, "rev-vdW-DF2_prefactor_over_the_top_at_300_°C_per_s": "3.6e+12", "log10_rate_constant_per_s": {"rev-vdW-DF2": [7.4, 8.4, 9.0], "r²SCAN+rVV10": [8.0, 8.8, 9.4], "optB88-vdW": [7.1, 8.1, 8.8], "RPBE": [6.9, 7.9, 8.6], "range": [1.1, 0.9, 0.8], "range_without_RPBE": [0.9, 0.7, 0.6]}}, "from_the_gas": {"about": "Of an ideal gas that is trapped at every collision, and then either leaves or takes this step, on 15 sites a nm².", "collisions_per_site_and_s_at_10_Pa": [8600.0, 7800.0, 7200.0], "log10_chance_per_collision": {"rev-vdW-DF2": [0.0, 0.0, -0.1], "r²SCAN+rVV10": [0.0, 0.0, 0.0], "optB88-vdW": [0.0, 0.0, 0.0], "RPBE": [-5.8, -5.5, -5.3], "range": [5.8, 5.5, 5.3], "range_without_RPBE": [0.0, 0.0, 0.1]}}}, "in_rev-vdW-DF2": {"apart": {"AlH3(N(CH3)3)*": "Al to 4 Al; H to 1 Al (×2)", "H*": "H to 1 Al"}, "along_the_path": {"before": {"eV_against_the_top_on_the_structures_mesh": -0.14, "parting_Al1–H15_Å": 1.78, "bonded": "Al to 3 Al; H to 1 Al (×2)"}, "top": {"eV_against_the_top_on_the_structures_mesh": 0.0, "parting_Al1–H15_Å": 2.49, "bonded": "Al to 2 Al; H to 1 Al (×2)"}, "after": {"eV_against_the_top_on_the_structures_mesh": -0.24, "parting_Al1–H15_Å": 4.24, "bonded": "Al to 4 Al; H to 1 Al (×2)"}}, "at_the_top": {"bonds_to_the_slab_Å": {"Al1–Al(l)": [2.61, 2.73], "H15–Al(l)": [1.65], "H17–Al(l)": [1.74]}, "own_bonds_Å": {"Al1–N6": 2.11, "C2–N6": 1.48, "N6–C7": 1.48, "N6–C11": 1.49, "Al1–H16": 1.61, "Al1–H17": 1.81}, "bader_charge_e": -0.96, "bader_charges_e": {"Al1": 1.37, "C2": 0.28, "N6": -1.12, "C7": 0.28, "C11": 0.27}, "work_function_eV": {"the_layer_alone": 4.2, "with_it": 3.06}, "wavenumbers_cm-1": "99i 55 59 69 109 147 214 237 240 292 299 319 364 405 415 430 485 569 669 731 798 972 981 1031 1074 1078 1080 1208 1221 1227 1258 1381 1383 1419 1421 1430 1436 1445 1452 1463 1589 1766 2916 2923 2926 2992 2996 3005 3038 3045 3049", "structure_Å": "Al1 0.00 0.00 4.86; C2 0.96 -0.61 7.52; H3 1.66 0.23 7.44; H4 -0.04 -0.24 7.76; H5 1.30 -1.30 8.31; N6 0.93 -1.32 6.22; C7 2.28 -1.84 5.90; H8 2.60 -2.54 6.68; H9 2.25 -2.36 4.93; H10 2.99 -1.00 5.83; C11 0.00 -2.49 6.31; H12 0.35 -3.18 7.10; H13 -0.01 -3.02 5.34; H14 -1.01 -2.14 6.54; H15 2.33 0.84 5.04; H16 -1.42 -0.14 5.60; H17 0.03 1.80 5.00; Al(l) -0.06 2.26 3.33; Al(l) 0.47 -0.24 2.30; Al(l) 2.67 1.03 3.43"}}, "notes": ["On the clean face's lowest proposed path DFT found no saddle, as it only falls towards the products, so there is no top to compare."], "doubts": ["Some of these results are doubtful; see the notes after them."], "notes_on_the_results": {"doubts": ["AlH3(N(CH3)3)* moves an atom of the slab or the layer by 1.24 Å, so it doesn't simply lie on the face as that was cut.", "In rev-vdW-DF2 2 of 5 starts of AlH3(N(CH3)3)* on the clean face didn't stay as they were. The lowest of those became AlH2(N(CH3)3)* + H*, 0.21 eV below the given state, which may be short-lived.", "On PET-MAD 14 of 112 starts of AlH3(N(CH3)3)* on the clean face broke up, so it may split as it lands. Its state is only the lowest that stayed whole.", "H* moves distant atoms of the slab or the layer by up to 1.47 Å, so its energy may include a change of the face itself.", "The top moves distant atoms of the slab or the layer by up to 0.91 Å, so its energy may include a change of the face itself."]}, "run_times": ["a search for a fragment's layers with the learned potential PET-MAD (84 atoms): 1,716 s on 16 vCPUs (AMD EPYC).", "anneals by molecular dynamics, and relaxations with a learned potential, and not DFT (83 atoms): 96 s on one shared H100.", "relaxations with a learned potential, and not DFT (83 atoms): 1 s on one shared H100.", "rev-vdW-DF2 relaxation of a slab in our DFT code, 5 runs (83 atoms): 60 to 150 s each on 16 vCPUs (AMD EPYC, Intel Xeon).", "rev-vdW-DF2 single point on a slab in our DFT code, with a search for lower electronic states, 4 runs (83 to 100 atoms): 35 to 221 s each on 16 vCPUs (AMD EPYC, Intel Xeon).", "a search for a fragment's poses with the learned potential PET-MAD (100 atoms): 3,195 s on 16 vCPUs (Intel Xeon).", "a search for a step's saddles with the learned potential PET-MAD (100 atoms): 1,935 s on 16 vCPUs (AMD EPYC).", "rev-vdW-DF2 search for a saddle and its ends in our DFT code, with the learned potential PET-MAD choosing the steps (100 atoms): 1,801 s on 16 vCPUs (Intel Xeon).", "r²SCAN+rVV10 single point on a slab in our DFT code, with a search for lower electronic states, 2 runs (83 to 100 atoms): 339 to 368 s each on 16 vCPUs (Intel Xeon).", "optB88-vdW single point on a slab in our DFT code, with a search for lower electronic states, 2 runs (83 to 100 atoms): 35 to 109 s each on 16 vCPUs (AMD EPYC, Intel Xeon).", "RPBE single point on a slab in our DFT code, with a search for lower electronic states, 2 runs (83 to 100 atoms): 61 to 67 s each on 16 vCPUs (AMD EPYC, Intel Xeon).", "rev-vdW-DF2 force constants of an adsorbate by finite differences in our DFT code, 3 runs (100 atoms): 295 to 459 s each on 16 vCPUs (AMD EPYC)."]}